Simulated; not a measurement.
{"formula": "La3Pd6Al2", "space_group": "Im-3m", "property": "Bader charges", "method": {"name": "r²SCAN, with Bader's analysis of the density", "program": "our DFT code", "known_error": "In our tests on over 100 crystals, our DFT code's and VASP's mean charges of an element differed by 0.01 e in the median, and by about 0.3 e at most, in perchlorates, where our DFT code's match a calculation with all the electrons."}, "notes": ["A Bader charge is not an oxidation state: in a salt it's usually smaller, and in an alloy it also counts how the atoms share the space.", "Our own script averages the atoms' charges, and gives any maximum of the density on a bond between two like atoms of a non-metal or metalloid to those atoms.", "Electrons between the atoms, as in an electride, count as an atom's unless the density has a maximum there."], "caution": "The crystal's structure or ground state is in some doubt; see the notes after the results.", "structure": {"cell": {"a": 9.677}, "sites": [["La", "12e", 0.2957, 0, 0], ["Pd", "24h", 0, 0.3257, 0.3257], ["Al", "8c", 0.25, 0.25, 0.25]], "relaxed_in": "r²SCAN", "starting_structure": "a calculated one from the Alexandria database"}, "values": {"mean_charges_e": {"La": 1.33, "Pd": -1.01, "Al": 1.07}, "mean_basin_volumes_Å3": {"La": 24.2, "Pd": 21.2, "Al": 13.0}, "electrons_outside_the_atoms_per_formula_unit": 0.06}, "ground_state": {"method": "r²SCAN", "program": "our DFT code", "energy_above_hull_meV_per_atom": 35, "magnetic_order": "ferromagnetic"}, "notes_on_the_results": {"notes": ["The density has maxima away from the nuclei, whose 0.06 electrons per formula unit belong to no atom.", "The remaining notes are on the crystal's structure and ground state.", "DFT often gives a metal weak moments that the real one lacks, so this one's may not be real."]}, "run_times": {"this_property": ["Our DFT code, r²SCAN single point with Bader charges (22 atoms, 6×6×6 k-mesh, spin-polarised): 73 s on 16 vCPUs (Intel Xeon)."]}}